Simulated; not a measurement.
{"series": "A free film of HfO2 with faces that come from the fluorite cube's {110}, 8 layers of cations thick, at its crystal's own lattice, with 2 × (O replaced by 2 F) on each face of the cell", "what_changes": "the phase and its face", "about": "These values are gathered from the members' own records, and the series may have further members that aren't given here. A pair of members is compared in the methods that have both. The methods disagree on it if two put it in opposite orders, each by more than any stated margin, and it's otherwise too close to tell if one is within that margin. Signs are counted likewise. A percentage is null where the mean size is within the margin. Agreement between methods doesn't show that they're right.", "quantities": [{"quantity": "the mean surface energy of its two faces, against free HF and H2O at 0 K, in J/m²", "methods_and_checks": ["Single points, in VASP unless another code is named, on r²SCAN+rVV10 structures that the learned potential PET-MAD searched, at 0 K with static nuclei. One-shot HSE06 is HSE06's energy and levels on r²SCAN+rVV10's orbitals, without self-consistency. It hasn't been checked against measurements. A search with twice the effort, from another seed, found a lower form, by over 0.02 J/m², in 3 of 34 films with an ending or moved ions that keep their phase. The largest gain was 0.09 J/m², or 8% of their mean surface energy. The records give the forms so found, but a film with no such start may have missed as much."], "members": [{"member": "monoclinic (P2₁/c), (-101)", "r²SCAN+rVV10": -0.335, "r²SCAN": -0.531, "PBEsol": -0.417, "LDA": -0.415, "one-shot HSE06": -0.507}, {"member": "monoclinic (P2₁/c), (011)", "r²SCAN+rVV10": -0.311, "r²SCAN": -0.507, "PBEsol": -0.398, "LDA": -0.376, "one-shot HSE06": -0.482}, {"member": "monoclinic (P2₁/c), (110)", "r²SCAN+rVV10": -0.168, "r²SCAN": -0.359, "PBEsol": -0.27, "LDA": -0.248, "one-shot HSE06": -0.335}, {"member": "polar orthorhombic (Pca2₁), (011)", "note": "Its faces have over 11 μC/cm² of uncancelled charge. The bare film that its change counts from is only metastable, 0.36 J/m² over one that has left the phase, in r²SCAN+rVV10."}, {"member": "polar orthorhombic (Pca2₁), (101)", "note": "A film that we count as having left this phase is 0.24 J/m² lower in r²SCAN+rVV10. Its faces have over 11 μC/cm² of uncancelled charge. Any faces with which it leaves its phase are passed over, so its faces needn't be those that it has at other thicknesses. The bare film that its change counts from is only metastable, 0.27 J/m² over one that has left the phase, in r²SCAN+rVV10."}, {"member": "polar orthorhombic (Pca2₁), (110)", "r²SCAN+rVV10": -0.306, "r²SCAN": -0.519, "PBEsol": -0.405, "LDA": -0.377, "one-shot HSE06": -0.506}, {"member": "tetragonal (P4₂/nmc), (100)", "note": "A film that we count as having left this phase is 0.19 J/m² lower in r²SCAN+rVV10. Any faces with which it leaves its phase are passed over, so its faces needn't be those that it has at other thicknesses.", "r²SCAN+rVV10": -0.261, "r²SCAN": -0.468, "PBEsol": -0.366, "LDA": -0.345, "one-shot HSE06": -0.442}, {"member": "tetragonal (P4₂/nmc), (112)", "note": "A film that we count as having left this phase is 0.12 J/m² lower in r²SCAN+rVV10. Any faces with which it leaves its phase are passed over, so its faces needn't be those that it has at other thicknesses. The bare film that its change counts from is only metastable, 0.30 J/m² over one that has left the phase, in r²SCAN+rVV10.", "r²SCAN+rVV10": -0.474, "r²SCAN": -0.697, "PBEsol": -0.554, "LDA": -0.492, "one-shot HSE06": -0.687}], "agreement": {"margin": 0.02, "all methods": {"on_each_member's_sign": {"agree": 6, "disagree": 0}, "on_each_pair's_order": {"agree": 12, "disagree": 0, "too_close_to_tell": 3}}, "r²SCAN against r²SCAN+rVV10": {"on_each_member's_sign": {"agree": 6, "disagree": 0}, "on_each_pair's_order": {"agree": 13, "disagree": 0, "too_close_to_tell": 2}, "mean_difference": -0.204, "mean_absolute_difference_as_percent_of_the_mean_size": 66.1, "mean_absolute_difference_in_changes_between_members_as_percent_of_their_mean_size": 12.6}, "PBEsol against r²SCAN+rVV10": {"on_each_member's_sign": {"agree": 6, "disagree": 0}, "on_each_pair's_order": {"agree": 12, "disagree": 0, "too_close_to_tell": 3}, "mean_difference": -0.0925, "mean_absolute_difference_as_percent_of_the_mean_size": 29.9, "mean_absolute_difference_in_changes_between_members_as_percent_of_their_mean_size": 11.2}, "LDA against r²SCAN+rVV10": {"on_each_member's_sign": {"agree": 6, "disagree": 0}, "on_each_pair's_order": {"agree": 14, "disagree": 0, "too_close_to_tell": 1}, "mean_difference": -0.0663, "mean_absolute_difference_as_percent_of_the_mean_size": 21.5, "mean_absolute_difference_in_changes_between_members_as_percent_of_their_mean_size": 21.9}, "one-shot HSE06 against r²SCAN+rVV10": {"on_each_member's_sign": {"agree": 6, "disagree": 0}, "on_each_pair's_order": {"agree": 13, "disagree": 0, "too_close_to_tell": 2}, "mean_difference": -0.184, "mean_absolute_difference_as_percent_of_the_mean_size": 59.5, "mean_absolute_difference_in_changes_between_members_as_percent_of_their_mean_size": 18.6}}}, {"quantity": "the film's energy over the compound's usual crystal, against free HF and H2O at 0 K, in meV per cation", "methods_and_checks": ["Single points, in VASP unless another code is named, on r²SCAN+rVV10 structures that the learned potential PET-MAD searched, at 0 K with static nuclei. One-shot HSE06 is HSE06's energy and levels on r²SCAN+rVV10's orbitals, without self-consistency. It hasn't been checked against measurements. A search with twice the effort, from another seed, found a lower form, by over 0.02 J/m², in 3 of 34 films with an ending or moved ions that keep their phase. The largest gain was 0.09 J/m², or 8% of their mean surface energy. The records give the forms so found, but a film with no such start may have missed as much."], "members": [{"member": "monoclinic (P2₁/c), (-101)", "r²SCAN+rVV10": -90.7, "r²SCAN": -143.8, "PBEsol": -112.8, "LDA": -112.3, "one-shot HSE06": -137.2}, {"member": "monoclinic (P2₁/c), (011)", "r²SCAN+rVV10": -90.5, "r²SCAN": -147.3, "PBEsol": -115.7, "LDA": -109.4, "one-shot HSE06": -140.2}, {"member": "monoclinic (P2₁/c), (110)", "r²SCAN+rVV10": -49.5, "r²SCAN": -106.2, "PBEsol": -79.7, "LDA": -73.3, "one-shot HSE06": -98.8}, {"member": "polar orthorhombic (Pca2₁), (011)", "note": "Its faces have over 11 μC/cm² of uncancelled charge. The bare film that its change counts from is only metastable, 0.36 J/m² over one that has left the phase, in r²SCAN+rVV10.", "r²SCAN+rVV10": 29.5, "r²SCAN": -17.0, "PBEsol": 7.6, "LDA": 3.2, "one-shot HSE06": -6.6}, {"member": "polar orthorhombic (Pca2₁), (101)", "note": "A film that we count as having left this phase is 0.24 J/m² lower in r²SCAN+rVV10. Its faces have over 11 μC/cm² of uncancelled charge. Any faces with which it leaves its phase are passed over, so its faces needn't be those that it has at other thicknesses. The bare film that its change counts from is only metastable, 0.27 J/m² over one that has left the phase, in r²SCAN+rVV10.", "r²SCAN+rVV10": 26.4, "r²SCAN": -19.2, "PBEsol": 9.6, "LDA": 9.3, "one-shot HSE06": -11.0}, {"member": "polar orthorhombic (Pca2₁), (110)", "r²SCAN+rVV10": -42.3, "r²SCAN": -85.9, "PBEsol": -55.2, "LDA": -58.9, "one-shot HSE06": -72.1}, {"member": "tetragonal (P4₂/nmc), (100)", "note": "A film that we count as having left this phase is 0.19 J/m² lower in r²SCAN+rVV10. Any faces with which it leaves its phase are passed over, so its faces needn't be those that it has at other thicknesses.", "r²SCAN+rVV10": 52.9, "r²SCAN": 13.2, "PBEsol": 29.8, "LDA": 15.5, "one-shot HSE06": 28.7}, {"member": "tetragonal (P4₂/nmc), (112)", "note": "A film that we count as having left this phase is 0.12 J/m² lower in r²SCAN+rVV10. Any faces with which it leaves its phase are passed over, so its faces needn't be those that it has at other thicknesses. The bare film that its change counts from is only metastable, 0.30 J/m² over one that has left the phase, in r²SCAN+rVV10.", "r²SCAN+rVV10": -6.8, "r²SCAN": -50.1, "PBEsol": -22.5, "LDA": -24.9, "one-shot HSE06": -39.5}], "agreement": {"margin": 3.0, "all methods": {"on_each_member's_sign": {"agree": 6, "disagree": 2}, "on_each_pair's_order": {"agree": 26, "disagree": 1, "too_close_to_tell": 1}}, "r²SCAN against r²SCAN+rVV10": {"on_each_member's_sign": {"agree": 6, "disagree": 2}, "on_each_pair's_order": {"agree": 26, "disagree": 0, "too_close_to_tell": 2}, "mean_difference": -48.2, "mean_absolute_difference_as_percent_of_the_mean_size": 99.2, "mean_absolute_difference_in_changes_between_members_as_percent_of_their_mean_size": 11.6}, "PBEsol against r²SCAN+rVV10": {"on_each_member's_sign": {"agree": 8, "disagree": 0}, "on_each_pair's_order": {"agree": 26, "disagree": 0, "too_close_to_tell": 2}, "mean_difference": -21.0, "mean_absolute_difference_as_percent_of_the_mean_size": 43.2, "mean_absolute_difference_in_changes_between_members_as_percent_of_their_mean_size": 10.0}, "LDA against r²SCAN+rVV10": {"on_each_member's_sign": {"agree": 8, "disagree": 0}, "on_each_pair's_order": {"agree": 26, "disagree": 1, "too_close_to_tell": 1}, "mean_difference": -22.5, "mean_absolute_difference_as_percent_of_the_mean_size": 46.3, "mean_absolute_difference_in_changes_between_members_as_percent_of_their_mean_size": 11.3}, "one-shot HSE06 against r²SCAN+rVV10": {"on_each_member's_sign": {"agree": 6, "disagree": 2}, "on_each_pair's_order": {"agree": 27, "disagree": 0, "too_close_to_tell": 1}, "mean_difference": -38.2, "mean_absolute_difference_as_percent_of_the_mean_size": 78.7, "mean_absolute_difference_in_changes_between_members_as_percent_of_their_mean_size": 17.1}}}, {"quantity": "the film's gap, in eV", "methods_and_checks": ["Single points, in VASP unless another code is named, on r²SCAN+rVV10 structures that the learned potential PET-MAD searched, at 0 K with static nuclei. One-shot HSE06 is HSE06's energy and levels on r²SCAN+rVV10's orbitals, without self-consistency. The crystals' ionisation energies in HSE06, one-shot or self-consistent, against 9 from photoemission on oxides and GaN: 7% off on average (our mark is 10%), and 3 are too large in size; the changes between them are 71% off (mark 50%), and 24 of 27 go the right way. This missed our marks. A search with twice the effort, from another seed, found a lower form, by over 0.02 J/m², in 3 of 34 films with an ending or moved ions that keep their phase. The largest gain was 0.09 J/m², or 8% of their mean surface energy. The records give the forms so found, but a film with no such start may have missed as much. One-shot gaps are wider than self-consistent ones by 10% in TiO2, 32% in CeO2, and within 5% of them in our other compounds that had both."], "members": [{"member": "monoclinic (P2₁/c), (-101)", "r²SCAN+rVV10": 4.69, "one-shot HSE06": 5.9}, {"member": "monoclinic (P2₁/c), (011)", "r²SCAN+rVV10": 4.7, "one-shot HSE06": 5.9}, {"member": "monoclinic (P2₁/c), (110)", "r²SCAN+rVV10": 4.79, "one-shot HSE06": 6.01}, {"member": "polar orthorhombic (Pca2₁), (011)", "note": "Its faces have over 11 μC/cm² of uncancelled charge. The bare film that its change counts from is only metastable, 0.36 J/m² over one that has left the phase, in r²SCAN+rVV10.", "r²SCAN+rVV10": 3.53, "one-shot HSE06": 4.83}, {"member": "polar orthorhombic (Pca2₁), (101)", "note": "A film that we count as having left this phase is 0.24 J/m² lower in r²SCAN+rVV10. Its faces have over 11 μC/cm² of uncancelled charge. Any faces with which it leaves its phase are passed over, so its faces needn't be those that it has at other thicknesses. The bare film that its change counts from is only metastable, 0.27 J/m² over one that has left the phase, in r²SCAN+rVV10.", "r²SCAN+rVV10": 3.96, "one-shot HSE06": 5.21}, {"member": "polar orthorhombic (Pca2₁), (110)", "r²SCAN+rVV10": 5.09, "one-shot HSE06": 6.35}, {"member": "tetragonal (P4₂/nmc), (100)", "note": "A film that we count as having left this phase is 0.19 J/m² lower in r²SCAN+rVV10. Any faces with which it leaves its phase are passed over, so its faces needn't be those that it has at other thicknesses.", "r²SCAN+rVV10": 5.38, "one-shot HSE06": 6.59}, {"member": "tetragonal (P4₂/nmc), (112)", "note": "A film that we count as having left this phase is 0.12 J/m² lower in r²SCAN+rVV10. Any faces with which it leaves its phase are passed over, so its faces needn't be those that it has at other thicknesses. The bare film that its change counts from is only metastable, 0.30 J/m² over one that has left the phase, in r²SCAN+rVV10.", "r²SCAN+rVV10": 5.45, "one-shot HSE06": 6.7}], "agreement": {"margin": 0.05, "one-shot HSE06 against r²SCAN+rVV10": {"on_each_member's_sign": {"agree": 8, "disagree": 0}, "on_each_pair's_order": {"agree": 27, "disagree": 0, "too_close_to_tell": 1}, "mean_difference": 1.24, "mean_absolute_difference_as_percent_of_the_mean_size": 26.3, "mean_absolute_difference_in_changes_between_members_as_percent_of_their_mean_size": 5.0}}}, {"quantity": "the crystal's ionisation energy through the film's faces, as their mean, in eV", "methods_and_checks": ["Single points, in VASP unless another code is named, on r²SCAN+rVV10 structures that the learned potential PET-MAD searched, at 0 K with static nuclei. One-shot HSE06 is HSE06's energy and levels on r²SCAN+rVV10's orbitals, without self-consistency. The crystals' ionisation energies in HSE06, one-shot or self-consistent, against 9 from photoemission on oxides and GaN: 7% off on average (our mark is 10%), and 3 are too large in size; the changes between them are 71% off (mark 50%), and 24 of 27 go the right way. This missed our marks. A search with twice the effort, from another seed, found a lower form, by over 0.02 J/m², in 3 of 34 films with an ending or moved ions that keep their phase. The largest gain was 0.09 J/m², or 8% of their mean surface energy. The records give the forms so found, but a film with no such start may have missed as much. One-shot gaps are wider than self-consistent ones by 10% in TiO2, 32% in CeO2, and within 5% of them in our other compounds that had both."], "members": [{"member": "monoclinic (P2₁/c), (-101)", "r²SCAN+rVV10": 9.27, "one-shot HSE06": 10.01}, {"member": "monoclinic (P2₁/c), (011)", "r²SCAN+rVV10": 9.76, "one-shot HSE06": 10.49}, {"member": "monoclinic (P2₁/c), (110)", "r²SCAN+rVV10": 9.83, "one-shot HSE06": 10.57}, {"member": "polar orthorhombic (Pca2₁), (011)", "note": "Its faces have over 11 μC/cm² of uncancelled charge. The bare film that its change counts from is only metastable, 0.36 J/m² over one that has left the phase, in r²SCAN+rVV10."}, {"member": "polar orthorhombic (Pca2₁), (101)", "note": "A film that we count as having left this phase is 0.24 J/m² lower in r²SCAN+rVV10. Its faces have over 11 μC/cm² of uncancelled charge. Any faces with which it leaves its phase are passed over, so its faces needn't be those that it has at other thicknesses. The bare film that its change counts from is only metastable, 0.27 J/m² over one that has left the phase, in r²SCAN+rVV10."}, {"member": "polar orthorhombic (Pca2₁), (110)", "r²SCAN+rVV10": 9.73, "one-shot HSE06": 10.48}, {"member": "tetragonal (P4₂/nmc), (100)", "note": "A film that we count as having left this phase is 0.19 J/m² lower in r²SCAN+rVV10. Any faces with which it leaves its phase are passed over, so its faces needn't be those that it has at other thicknesses.", "r²SCAN+rVV10": 9.97, "one-shot HSE06": 10.68}, {"member": "tetragonal (P4₂/nmc), (112)", "note": "A film that we count as having left this phase is 0.12 J/m² lower in r²SCAN+rVV10. Any faces with which it leaves its phase are passed over, so its faces needn't be those that it has at other thicknesses. The bare film that its change counts from is only metastable, 0.30 J/m² over one that has left the phase, in r²SCAN+rVV10.", "r²SCAN+rVV10": 9.55, "one-shot HSE06": 10.26}], "agreement": {"margin": 0.05, "one-shot HSE06 against r²SCAN+rVV10": {"on_each_member's_sign": {"agree": 6, "disagree": 0}, "on_each_pair's_order": {"agree": 14, "disagree": 0, "too_close_to_tell": 1}, "mean_difference": 0.73, "mean_absolute_difference_as_percent_of_the_mean_size": 7.5, "mean_absolute_difference_in_changes_between_members_as_percent_of_their_mean_size": 6.9}}}, {"quantity": "the energy of the change from the bare film, against free HF and H2O at 0 K, in eV for each (O replaced by 2 F)", "methods_and_checks": ["Single points, in VASP unless another code is named, on r²SCAN+rVV10 structures that the learned potential PET-MAD searched, at 0 K with static nuclei. One-shot HSE06 is HSE06's energy and levels on r²SCAN+rVV10's orbitals, without self-consistency. It hasn't been checked against measurements. A search with twice the effort, from another seed, found a lower form, by over 0.02 J/m², in 3 of 34 films with an ending or moved ions that keep their phase. The largest gain was 0.09 J/m², or 8% of their mean surface energy. The records give the forms so found, but a film with no such start may have missed as much."], "members": [{"member": "monoclinic (P2₁/c), (-101)", "r²SCAN+rVV10": -2.366, "r²SCAN": -2.324, "PBEsol": -2.07, "LDA": -2.304, "one-shot HSE06": -2.143}, {"member": "monoclinic (P2₁/c), (011)", "r²SCAN+rVV10": -2.67, "r²SCAN": -2.627, "PBEsol": -2.364, "LDA": -2.569, "one-shot HSE06": -2.439}, {"member": "monoclinic (P2₁/c), (110)", "r²SCAN+rVV10": -2.444, "r²SCAN": -2.39, "PBEsol": -2.127, "LDA": -2.325, "one-shot HSE06": -2.187}, {"member": "polar orthorhombic (Pca2₁), (011)", "note": "Its faces have over 11 μC/cm² of uncancelled charge. The bare film that its change counts from is only metastable, 0.36 J/m² over one that has left the phase, in r²SCAN+rVV10.", "r²SCAN+rVV10": -2.56, "r²SCAN": -2.503, "PBEsol": -2.242, "LDA": -2.476, "one-shot HSE06": -2.32}, {"member": "polar orthorhombic (Pca2₁), (101)", "note": "A film that we count as having left this phase is 0.24 J/m² lower in r²SCAN+rVV10. Its faces have over 11 μC/cm² of uncancelled charge. Any faces with which it leaves its phase are passed over, so its faces needn't be those that it has at other thicknesses. The bare film that its change counts from is only metastable, 0.27 J/m² over one that has left the phase, in r²SCAN+rVV10.", "r²SCAN+rVV10": -2.765, "r²SCAN": -2.707, "PBEsol": -2.439, "LDA": -2.663, "one-shot HSE06": -2.525}, {"member": "polar orthorhombic (Pca2₁), (110)", "r²SCAN+rVV10": -2.709, "r²SCAN": -2.666, "PBEsol": -2.376, "LDA": -2.562, "one-shot HSE06": -2.48}, {"member": "tetragonal (P4₂/nmc), (112)", "note": "A film that we count as having left this phase is 0.12 J/m² lower in r²SCAN+rVV10. Any faces with which it leaves its phase are passed over, so its faces needn't be those that it has at other thicknesses. The bare film that its change counts from is only metastable, 0.30 J/m² over one that has left the phase, in r²SCAN+rVV10.", "r²SCAN+rVV10": -2.907, "r²SCAN": -2.872, "PBEsol": -2.563, "LDA": -2.728, "one-shot HSE06": -2.701}], "agreement": {"margin": 0.03, "all methods": {"on_each_member's_sign": {"agree": 7, "disagree": 0}, "on_each_pair's_order": {"agree": 19, "disagree": 0, "too_close_to_tell": 2}}, "r²SCAN against r²SCAN+rVV10": {"on_each_member's_sign": {"agree": 7, "disagree": 0}, "on_each_pair's_order": {"agree": 21, "disagree": 0}, "mean_difference": 0.0474, "mean_absolute_difference_as_percent_of_the_mean_size": 1.8, "mean_absolute_difference_in_changes_between_members_as_percent_of_their_mean_size": 4.6}, "PBEsol against r²SCAN+rVV10": {"on_each_member's_sign": {"agree": 7, "disagree": 0}, "on_each_pair's_order": {"agree": 20, "disagree": 0, "too_close_to_tell": 1}, "mean_difference": 0.32, "mean_absolute_difference_as_percent_of_the_mean_size": 12.2, "mean_absolute_difference_in_changes_between_members_as_percent_of_their_mean_size": 8.6}, "LDA against r²SCAN+rVV10": {"on_each_member's_sign": {"agree": 7, "disagree": 0}, "on_each_pair's_order": {"agree": 19, "disagree": 0, "too_close_to_tell": 2}, "mean_difference": 0.113, "mean_absolute_difference_as_percent_of_the_mean_size": 4.3, "mean_absolute_difference_in_changes_between_members_as_percent_of_their_mean_size": 20.5}, "one-shot HSE06 against r²SCAN+rVV10": {"on_each_member's_sign": {"agree": 7, "disagree": 0}, "on_each_pair's_order": {"agree": 21, "disagree": 0}, "mean_difference": 0.232, "mean_absolute_difference_as_percent_of_the_mean_size": 8.8, "mean_absolute_difference_in_changes_between_members_as_percent_of_their_mean_size": 8.2}}}, {"quantity": "the mean surface stress, in N/m", "methods_and_checks": ["Single points, in VASP unless another code is named, on r²SCAN+rVV10 structures that the learned potential PET-MAD searched, at 0 K with static nuclei. One-shot HSE06 is HSE06's energy and levels on r²SCAN+rVV10's orbitals, without self-consistency. It hasn't been checked against measurements. A search with twice the effort, from another seed, found a lower form, by over 0.02 J/m², in 3 of 34 films with an ending or moved ions that keep their phase. The largest gain was 0.09 J/m², or 8% of their mean surface energy. The records give the forms so found, but a film with no such start may have missed as much."], "members": [{"member": "monoclinic (P2₁/c), (-101)", "r²SCAN+rVV10": -1.01}, {"member": "monoclinic (P2₁/c), (011)", "r²SCAN+rVV10": -0.37}, {"member": "monoclinic (P2₁/c), (110)", "r²SCAN+rVV10": -0.35}, {"member": "polar orthorhombic (Pca2₁), (011)", "note": "Its faces have over 11 μC/cm² of uncancelled charge. The bare film that its change counts from is only metastable, 0.36 J/m² over one that has left the phase, in r²SCAN+rVV10."}, {"member": "polar orthorhombic (Pca2₁), (101)", "note": "A film that we count as having left this phase is 0.24 J/m² lower in r²SCAN+rVV10. Its faces have over 11 μC/cm² of uncancelled charge. Any faces with which it leaves its phase are passed over, so its faces needn't be those that it has at other thicknesses. The bare film that its change counts from is only metastable, 0.27 J/m² over one that has left the phase, in r²SCAN+rVV10."}, {"member": "polar orthorhombic (Pca2₁), (110)", "r²SCAN+rVV10": -1.13}, {"member": "tetragonal (P4₂/nmc), (100)", "note": "A film that we count as having left this phase is 0.19 J/m² lower in r²SCAN+rVV10. Any faces with which it leaves its phase are passed over, so its faces needn't be those that it has at other thicknesses.", "r²SCAN+rVV10": -0.04}, {"member": "tetragonal (P4₂/nmc), (112)", "note": "A film that we count as having left this phase is 0.12 J/m² lower in r²SCAN+rVV10. Any faces with which it leaves its phase are passed over, so its faces needn't be those that it has at other thicknesses. The bare film that its change counts from is only metastable, 0.30 J/m² over one that has left the phase, in r²SCAN+rVV10.", "r²SCAN+rVV10": -0.91}]}, {"quantity": "the vacuum's level beside the polarisation's negative face, over that beside its positive one, in eV", "methods_and_checks": ["Single points, in VASP unless another code is named, on r²SCAN+rVV10 structures that the learned potential PET-MAD searched, at 0 K with static nuclei. One-shot HSE06 is HSE06's energy and levels on r²SCAN+rVV10's orbitals, without self-consistency. It hasn't been checked against measurements. A search with twice the effort, from another seed, found a lower form, by over 0.02 J/m², in 3 of 34 films with an ending or moved ions that keep their phase. The largest gain was 0.09 J/m², or 8% of their mean surface energy. The records give the forms so found, but a film with no such start may have missed as much."], "members": [{"member": "polar orthorhombic (Pca2₁), (011)", "note": "Its faces have over 11 μC/cm² of uncancelled charge. The bare film that its change counts from is only metastable, 0.36 J/m² over one that has left the phase, in r²SCAN+rVV10.", "r²SCAN+rVV10": 1.94, "r²SCAN": 1.94, "PBEsol": 1.74, "LDA": 1.73}, {"member": "polar orthorhombic (Pca2₁), (101)", "note": "A film that we count as having left this phase is 0.24 J/m² lower in r²SCAN+rVV10. Its faces have over 11 μC/cm² of uncancelled charge. Any faces with which it leaves its phase are passed over, so its faces needn't be those that it has at other thicknesses. The bare film that its change counts from is only metastable, 0.27 J/m² over one that has left the phase, in r²SCAN+rVV10.", "r²SCAN+rVV10": 1.64, "r²SCAN": 1.64, "PBEsol": 1.48, "LDA": 1.47}], "agreement": {"margin": 0.05, "all methods": {"on_each_member's_sign": {"agree": 2, "disagree": 0}, "on_each_pair's_order": {"agree": 1, "disagree": 0}}, "r²SCAN against r²SCAN+rVV10": {"on_each_member's_sign": {"agree": 2, "disagree": 0}, "on_each_pair's_order": {"agree": 1, "disagree": 0}, "mean_difference": 0.0, "mean_absolute_difference_as_percent_of_the_mean_size": 0.0, "mean_absolute_difference_in_changes_between_members_as_percent_of_their_mean_size": 0.0}, "PBEsol against r²SCAN+rVV10": {"on_each_member's_sign": {"agree": 2, "disagree": 0}, "on_each_pair's_order": {"agree": 1, "disagree": 0}, "mean_difference": -0.18, "mean_absolute_difference_as_percent_of_the_mean_size": 10.1, "mean_absolute_difference_in_changes_between_members_as_percent_of_their_mean_size": 13.3}, "LDA against r²SCAN+rVV10": {"on_each_member's_sign": {"agree": 2, "disagree": 0}, "on_each_pair's_order": {"agree": 1, "disagree": 0}, "mean_difference": -0.19, "mean_absolute_difference_as_percent_of_the_mean_size": 10.6, "mean_absolute_difference_in_changes_between_members_as_percent_of_their_mean_size": 13.3}}}, {"quantity": "the polar shift in the film's middle, as a percentage of the crystal's", "methods_and_checks": ["Single points, in VASP unless another code is named, on r²SCAN+rVV10 structures that the learned potential PET-MAD searched, at 0 K with static nuclei. One-shot HSE06 is HSE06's energy and levels on r²SCAN+rVV10's orbitals, without self-consistency. It hasn't been checked against measurements. A search with twice the effort, from another seed, found a lower form, by over 0.02 J/m², in 3 of 34 films with an ending or moved ions that keep their phase. The largest gain was 0.09 J/m², or 8% of their mean surface energy. The records give the forms so found, but a film with no such start may have missed as much."], "members": [{"member": "polar orthorhombic (Pca2₁), (011)", "note": "Its faces have over 11 μC/cm² of uncancelled charge. The bare film that its change counts from is only metastable, 0.36 J/m² over one that has left the phase, in r²SCAN+rVV10.", "r²SCAN+rVV10": 64.0}, {"member": "polar orthorhombic (Pca2₁), (101)", "note": "A film that we count as having left this phase is 0.24 J/m² lower in r²SCAN+rVV10. Its faces have over 11 μC/cm² of uncancelled charge. Any faces with which it leaves its phase are passed over, so its faces needn't be those that it has at other thicknesses. The bare film that its change counts from is only metastable, 0.27 J/m² over one that has left the phase, in r²SCAN+rVV10.", "r²SCAN+rVV10": 53.0}, {"member": "polar orthorhombic (Pca2₁), (110)", "r²SCAN+rVV10": 91.0}]}]}